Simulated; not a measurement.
{"title": "Sb dissolved in W", "series": ["Guests in W, on the host's site", "Sb in elemental metals, on the host's site"], "method": "Plane-wave PAW DFT in our DFT code, in a neutral periodic cell of the ideal crystal, of fixed size, at 0 K, with no zero-point energy or spin–orbit coupling. The learned potential PET-OMat-S 1.0 proposed starting structures, and gives none of the values. r²SCAN relaxed them with quicker settings: a 2×2×2 k-mesh, a smearing of 0.2 eV, coarser grids, larger cores for a host's late metals, and plane waves that fade out around 390 eV. r²SCAN's energies are single points at those structures, on a 5×5×5 mesh (interpolated from a coarser one) with that cutoff at 390 eV and a search for lower electronic and magnetic states, and are extrapolated from a smearing of 0.1 eV to none. PBEsol, RPBE and optB86b-vdW gave single points on the coarse mesh, with spin only where r²SCAN has moments and with those structures stretched to each one's own lattice, and take r²SCAN's correction for the mesh.", "definitions": "A solution energy is that of putting one guest atom in the crystal, and is positive where that costs energy. The guest comes from rhombohedral Sb. A removed host atom joins the host. A relaxation volume is by how much the defect would swell a free crystal, from the cell's pressure. The strain energy is roughly what that swelling would take off the solution energy, and hasn't been taken off. A route's highest saddle includes the making of any vacancy, and so is its activation energy in equilibrium, along its easiest direction. Routes and sites that aren't listed aren't compared, and may be lower.", "known_errors": "These solution energies haven't been checked against measurements. In metals, solutes' activation energies by vacancies were on average 6% off the measured ones, and their differences 74%. That misses our mark for the differences. In tests, a final mesh 1.6 times as dense moved 9 solution energies by 0.03 eV on average (0.9% of their size, and 0.06 eV at most). Cells of twice the size moved 15 solution energies by 0.05 eV on average (1.4% of their size, and 0.19 eV at most). VASP in our DFT code's place moved 9 solution energies by 0.01 eV on average (0.3% of their size, and 0.03 eV at most).", "host": {"name": "W", "structure": "body-centred cubic", "space_group": "Im-3m (229)", "r²SCAN lattice constants, Å": [3.169, 3.169, 3.169], "r²SCAN bulk modulus, GPa": 319, "supercell": "108 sites, at least 13.44 Å from their images"}, "sites": {"on the W site": {"solution energy, eV": {"r²SCAN": 2.09, "PBEsol": 1.9, "RPBE": 2.13, "optB86b-vdW": 2.08}, "agreement": "r²SCAN, PBEsol, RPBE and optB86b-vdW put it from 1.90 to 2.13 eV, a spread of 11% of r²SCAN's value.", "in r²SCAN": {"guest's nearest atoms' distances, Å": {"W": [2.8, 2.8, 2.8, 2.8, 2.8, 2.8, 2.8, 2.8, 3.17, 3.17, 3.17, 3.17, 3.17, 3.17]}, "guest's Bader charge, e": -0.36, "guest's Bader volume, Å³": 18.2, "guest's moment, μB": 0.0, "relaxation volume, Å³": 3.5, "those distances in the perfect crystal, Å": {"W": [2.74, 2.74, 2.74, 2.74, 2.74, 2.74, 2.74, 2.74, 3.17, 3.17, 3.17, 3.17, 3.17, 3.17]}, "guest's distance from the site, Å": 0.0, "largest move of a host atom, Å": 0.06, "strain energy of the fixed cell, eV": 0.01, "atoms around the guest (x y z from it, Å)": "W 1.62 -1.62 1.62; W 1.62 -1.62 -1.62; W -1.62 1.62 -1.62; W 1.62 1.62 -1.62; W 1.62 1.62 1.62; W -1.62 -1.62 -1.62; W -1.62 1.62 1.62; W -1.62 -1.62 1.62; W 0.00 0.00 3.17; W 0.00 -3.17 0.00; W 0.00 3.17 0.00; W 0.00 0.00 -3.17; W 3.17 0.00 0.00; W -3.17 0.00 0.00"}}}, "compared": {"each route's highest saddle over the guest on its lowest site, eV": {"by vacancies": {"r²SCAN": 5.09, "PBEsol": 4.84, "RPBE": 4.55, "optB86b-vdW": 4.66}}}, "run_times": ["r²SCAN relaxation of the perfect supercell, in our DFT code (108 atoms): 88 s on 16 vCPUs (AMD EPYC).", "r²SCAN single points at the full cutoff, on the fine mesh with a search for lower electronic states, and on the coarse mesh, in our DFT code (108 atoms): 677 s on 16 vCPUs (AMD EPYC).", "single points in PBEsol, RPBE, optB86b-vdW, in our DFT code (108 atoms): 211 s on 8 vCPUs (AMD EPYC).", "relaxations of a reference crystal or molecule in each functional, in our DFT code, 4 runs (1 to 6 atoms): 4 to 56 s each on 8 vCPUs (AMD EPYC).", "a search for single sites' forms with the learned potential PET-OMat-S 1.0, which only proposes structures (108 atoms): 48 s on 4 vCPUs (AMD EPYC).", "r²SCAN relaxations of one site, in our DFT code (108 atoms): 246 s on 8 vCPUs (AMD EPYC 9755).", "r²SCAN single points at the full cutoff, on the fine mesh with a search for lower electronic states, and on the coarse mesh, in our DFT code (108 atoms): 38 s on one H100.", "single points in PBEsol, RPBE, optB86b-vdW, in our DFT code (108 atoms): 10 s on one H100."]}